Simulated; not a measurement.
{"formula": "In3AlSb4", "space_group": "I-42m", "property": "surface energy and band edges", "of": {"face": "(1 1 0)", "terminations": ["Sb, with 2 In at 0.09 Å beneath it as cut", "InAlSb2, with Sb at 2.18 Å beneath it as cut"]}, "method": {"name": "r²SCAN+rVV10 on a slab, with HSE06 for the band edges that are marked so", "program": "dft", "known_error": "In our tests on ten faces, ionisation energies were on average 0.4 eV off in HSE06 and 0.8 in r²SCAN, and up to 1.1 and 1.7 too low (MgO), and seven faces' affinities 0.3 and 0.4 eV off on average, and up to 0.9 and 1.2; the surface energy is untested."}, "notes": ["The cut breaks 5.1 In–Sb (2.81 to 2.83 Å) and 1.7 Al–Sb (2.67 Å) bonds per nm², for the two new faces together.", "The slab's two sides differ, so its energy and stress are their means, and any pair of numbers is in the order of the terminations.", "The slab is bare and stoichiometric. A learned potential (PET-OMat) chose its cut and starting positions, from which r²SCAN+rVV10 relaxed it, with its middle held. A reconstruction may have been missed.", "The remaining notes are on the crystal's structure and ground state.", "Without spin–orbit coupling, a narrow gap in r²SCAN+rVV10 of a compound of Sb, Te, Hg or Tl can be too wide as well as too narrow.", "With spin–orbit coupling a gap in r²SCAN+rVV10 is usually too narrow, so it needn't be nearer the real one than the gap without."], "structure": {"cell": {"a": 6.425, "c": 12.845}, "sites": [["In", "2a", 0, 0, 0], ["In", "4d", 0, 0.5, 0.25], ["Al", "2b", 0, 0, 0.5], ["Sb", "8i", 0.2395, 0.2395, 0.3792]], "relaxed_in": "r²SCAN+rVV10", "starting_structure": "a guess, made by putting other elements into another crystal's structure, and relaxing or resizing it with learned potentials", "slab": {"atoms": 40, "thickness_A": 22.7, "surface_cell": {"a": 7.87, "b": 7.87, "gamma": 109.5}}}, "values": {"mean_surface_energy_J_per_m2": 0.6, "ionisation_energy_eV": [4.79, 4.84], "electron_affinity_eV": [4.2, 4.25], "ionisation_energy_hse06_eV": [4.9, 4.96], "electron_affinity_hse06_eV": [4.07, 4.12], "mean_tensile_surface_stress_averaged_over_directions_N_per_m": 0.5, "outer_atoms_move_out_from_slab_middle_A": [{"Sb": 0.26}, {"Al": -0.55, "Sb": 0.32, "In": -0.52}]}, "ground_state": {"method": "r²SCAN+rVV10", "program": "dft", "energy_above_hull_meV_per_atom": 1, "magnetic_order": "none"}, "notes_on_the_results": {"notes": ["The values leave out spin–orbit coupling, which takes the crystal's gap from 0.59 to 0.37 eV, and can move both band edges."]}, "run_times": {"this_property": ["The learned potential PET-OMat, first guess at the structure, which DFT may not use (8 atoms): 9 s on 4 vCPUs (AMD EPYC).", "The learned potential PET-OMat, screening and relaxations of candidate slabs, 4 runs (at most 128 atoms): from 50 s (1 face) to 6.5 min (13 faces) on 16 vCPUs (AMD EPYC), summing to 9.5 min.", "r²SCAN+rVV10 single point, 20 runs: from 16 s (24 atoms, 9 k-points, cell with vacuum) to 5.1 min (64 atoms, 36 k-points, cell with vacuum) on 16 vCPUs (AMD EPYC), summing to 24 min.", "r²SCAN+rVV10 single point, 6 runs: from 15 s (16 atoms, 9 k-points, cell with vacuum) to 42 s (16 atoms, 60 k-points) on 4 vCPUs (AMD EPYC), summing to 2.5 min.", "r²SCAN+rVV10 relaxation in a fixed cell, 11 runs (cell with vacuum): from 17 s (16 atoms, 16 k-points, 4 steps) to 2.8 min (64 atoms, 8 k-points, 7 steps) on 16 vCPUs (AMD EPYC), summing to 15 min.", "r²SCAN+rVV10 single point with band energies, 4 runs (cell with vacuum): from 29 s (24 atoms, 25 k-points, bands at 16 k-points) to 3.6 min (64 atoms, 10 k-points, bands at 17 k-points) on 16 vCPUs (AMD EPYC), summing to 8.1 min.", "r²SCAN+rVV10 single point with band energies (8 atoms, 75 k-points, bands at 1 k-point): 9 s on 4 vCPUs (AMD EPYC).", "HSE06 single point with band energies (8 atoms, 75 k-points, bands at 1 k-point): 34 s on 16 vCPUs (AMD EPYC).", "HSE06 single point, 3 runs (cell with vacuum): from 3.0 min (16 atoms, 9 k-points) to 17 min (24 atoms, 12 k-points) on 16 vCPUs (AMD EPYC), summing to 30 min.", "HSE06 single point, 2 runs (48 atoms, 6 k-points, cell with vacuum): 43 min to 2.6 h each on 32 vCPUs (AMD EPYC).", "Together these used 128 vCPU-hours.", "These runs were for 5 cuts of its faces together."]}}